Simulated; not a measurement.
{"formula": "WRhPt", "space_group": "I4mm", "property": "orbital make-up of the electronic states", "method": {"name": "r²SCAN, with Löwdin's projections of the states", "program": "our DFT code", "known_error": "In our tests on 61 crystals, our DFT code and VASP agreed within 0.05 eV on a centre and 1 point on a share nine times in ten, but another choice of orbitals often changes a share by 10 to 60% of itself, and typically moves a centre by 0.1 eV, or by 0.3 for an early metal's d and 0.7 for a metal's p."}, "notes": ["Our DFT code projects the states on free atoms' orbitals, made orthogonal by Löwdin's method, and our own script averages over energy, so counts and shares are approximate.", "A shell's centre is the mean energy of the middle 80% of its filled states, over all its element's atoms, and its marks are the means around their 10% and 90% points. Its count includes its share of the bonds, so a formally empty shell has one too.", "Energies are from the Fermi level, and states are counted down to −12 eV, or −17 for W 5d. A shell may have gaps between its marks, so its centre is a mean and needn't be a level. Weight in a distant band can pull a mark far out, and the centre too.", "Densities of states are of both spins, and are converged to about 5%, except beside narrow peaks and in dips. Those at the Fermi level are averaged over about 0.1 eV, so beside a steep edge they take in its tail.", "The rest of the states lies in shells that aren't named, such as most elements' outer s, or in no orbital, as between the atoms. Most metals' empty p shells aren't projected on, so their neighbours' counts and shares take in part of that weight.", "These states are calculated without spin–orbit coupling, which would split Pt 5d and W 5d."], "values": {"filled_shells": {"W 5d": {"electrons_per_atom": 4.9, "centre_eV": -3.37, "lower_mark_eV": -6.3, "upper_mark_eV": -0.7}, "Rh 4d": {"electrons_per_atom": 8.2, "centre_eV": -2.97, "lower_mark_eV": -5.4, "upper_mark_eV": -0.9}, "Pt 5d": {"electrons_per_atom": 8.8, "centre_eV": -4.09, "lower_mark_eV": -6.3, "upper_mark_eV": -1.5}}, "states_at_the_fermi_level_per_eV_per_atom": 0.7, "mean_states_per_eV_per_atom_in_ranges_from_the_fermi_level": {"−1.5 to 0 eV": 0.92, "−0.3 to 0 eV": 0.7, "0 to 0.3 eV": 0.7, "0 to 1.5 eV": 0.68}, "shares_at_the_fermi_level_percent": {"W 5d": 38, "Rh 4d": 34, "Pt 5d": 19, "the rest": 9}, "states_at_the_fermi_level_per_eV_per_atom_of_its_element": {"W 5d": 0.8, "Rh 4d": 0.71, "Pt 5d": 0.4}}, "structure": {"cell": {"a": 2.756, "c": 11.728}, "sites": [["W", "2a", 0, 0, 0], ["Rh", "2a", 0, 0, 0.3448], ["Pt", "2a", 0, 0, 0.6664]], "relaxed_in": "r²SCAN", "starting_structure": "a calculated one from the Alexandria database"}, "ground_state": {"method": "r²SCAN", "program": "our DFT code", "energy_above_hull_meV_per_atom": 57, "magnetic_order": "none"}, "notes_on_the_results": {"notes": ["Within 1.5 eV of the Fermi level the density of states, per eV and atom and averaged over about 0.1 eV, is highest (1.49) at −1.35 eV. Within 1.5 eV of the Fermi level it is lowest (0.60) at +0.40 eV."]}, "run_times": {"this_property": ["Our DFT code, r²SCAN single point with density of states (3 atoms, 13×13×13 k-mesh, 24×24×24 k-mesh for the density of states): 90 s on 4 vCPUs (Intel Xeon)."]}}